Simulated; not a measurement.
{"formula": "LaGa2Al2", "space_group": "P4/nmm", "property": "orbital make-up of the electronic states", "method": {"name": "r²SCAN, with Löwdin's projections of the states", "program": "our DFT code", "known_error": "In our tests on 61 crystals, our DFT code and VASP agreed within 0.05 eV on a centre and 1 point on a share nine times in ten, but another choice of orbitals often changes a share by 10 to 60% of itself, and typically moves a centre by 0.1 eV, or by 0.3 for an early metal's d and 0.7 for a metal's p."}, "notes": ["Our DFT code projects the states on free atoms' orbitals, made orthogonal by Löwdin's method, and our own script averages over energy, so counts and shares are approximate.", "A shell's centre is the mean energy of the middle 80% of its filled states, over all its element's atoms, and its marks are the means around their 10% and 90% points. Its count includes its share of the bonds, so a formally empty shell has one too.", "Energies are from the Fermi level, and states are counted down to −12 eV, or −17 for La 5d, Ga 4s, Ga 4p and Al 3p. A shell may have gaps between its marks, so its centre is a mean and needn't be a level. Weight in a distant band can pull a mark far out, and the centre too.", "Densities of states are of both spins, and are converged to about 5%, except beside narrow peaks and in dips. Those at the Fermi level are averaged over about 0.1 eV, so beside a steep edge they take in its tail.", "The rest of the states lies in shells that aren't named, such as most elements' outer s, or in no orbital, as between the atoms. Most metals' empty p shells aren't projected on, so their neighbours' counts and shares take in part of that weight.", "The d shell of La is wide enough to take in part of the neighbours' states, so its weight in the filled states and at the Fermi level can be too high.", "The f shell of La is empty in the free atom, so its count is mixed in from other states, and its weight in the filled states and at the Fermi level depends much on the projection."], "caution": "The crystal's structure or ground state is in some doubt; see the notes after the results.", "structure": {"origin_choice": 2, "cell": {"a": 4.418, "c": 10.545}, "sites": [["La", "2c", 0.25, 0.25, 0.2444], ["Ga", "2a", 0.75, 0.25, 0], ["Ga", "2c", 0.25, 0.25, 0.6333], ["Al", "2b", 0.75, 0.25, 0.5], ["Al", "2c", 0.25, 0.25, 0.8724]], "relaxed_in": "r²SCAN", "starting_structure": "a calculated one from the Alexandria database"}, "values": {"filled_shells": {"La 5d": {"electrons_per_atom": 2.1, "centre_eV": -2.8, "lower_mark_eV": -7.3, "upper_mark_eV": -0.5}, "La 4f": {"electrons_per_atom": 0.2, "centre_eV": -1.52, "lower_mark_eV": -4.7, "upper_mark_eV": -0.2}, "Ga 4s": {"electrons_per_atom": 1.0, "centre_eV": -7.17, "lower_mark_eV": -9.8, "upper_mark_eV": -2.6}, "Ga 4p": {"electrons_per_atom": 2.2, "centre_eV": -3.51, "lower_mark_eV": -7.4, "upper_mark_eV": -1.1}, "Al 3p": {"electrons_per_atom": 2.0, "centre_eV": -4.03, "lower_mark_eV": -8.6, "upper_mark_eV": -1.3}}, "states_at_the_fermi_level_per_eV_per_atom": 0.37, "mean_states_per_eV_per_atom_in_ranges_from_the_fermi_level": {"−1.5 to 0 eV": 0.27, "−0.3 to 0 eV": 0.32, "0 to 0.3 eV": 0.46, "0 to 1.5 eV": 0.73}, "shares_at_the_fermi_level_percent": {"La 5d": 37, "Al 3p": 17, "Ga 4p": 15, "Ga 4s": 9, "La 4f": 8, "the rest": 14}, "states_at_the_fermi_level_per_eV_per_atom_of_its_element": {"La 5d": 0.68, "La 4f": 0.15, "Ga 4s": 0.084, "Ga 4p": 0.14, "Al 3p": 0.16}}, "ground_state": {"method": "r²SCAN", "program": "our DFT code", "energy_above_hull_meV_per_atom": 45, "magnetic_order": "none"}, "notes_on_the_results": {"notes": ["Within 1.5 eV of the Fermi level the density of states, per eV and atom and averaged over about 0.1 eV, is highest (1.41) at the upper end of that range. Within 1.5 eV of the Fermi level it is lowest (0.18) at −0.75 eV.", "The remaining notes are on the crystal's structure and ground state.", "The crystal lies 45 meV per atom above another structure of this formula, one from the Materials Project in space group I4/mmm."]}, "run_times": {"this_property": ["Our DFT code, r²SCAN single point with density of states (10 atoms, 256 k-points, 1,575-point k-mesh for the density of states): 30 s on 16 vCPUs (Intel Xeon)."]}}